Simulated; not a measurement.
{"formula": "YCoGe3", "space_group": "Cmmm", "property": "optical response and colour of a metal", "method": {"name": "r²SCAN", "program": "dft", "known_error": "In our tests on 21 metals, its reflectance near 633 nm missed the measured one by 4 percentage points in the median, but by 19 to 28 in copper, TiN and AuAl₂, and in an earlier test by 38 in VN."}, "notes": ["The spectrum is that of independent particles, without local fields or spin–orbit coupling. The free electrons' damping isn't calculated, but taken as 0.1 eV. The transitions between bands are smeared by 0.1 eV, and their lifetimes, which would smooth peaks and dips, are left out.", "A reflectance is a flat surface's at normal incidence, and the colour is that of its mirror reflection in daylight. They and ε are means over polarisations. The film is free-standing and has that mean ε, and the sunlight is AM1.5G. The sphere is far smaller than the wavelength, and a value for a range is a mean over photon energy.", "The lowest plasmon is taken as the first energy at which ε₁ rises through zero with an ε₂ under 2, or under 5 if that zero is sharp. The strongest peak of energy loss can lie far higher. Over 8 eV ε₁ often grazes zero, so the plasmon can be many eV wide, and another zero could have counted. Its energy hasn't been tested against measurement."], "caution": "The crystal's structure or ground state is in some doubt; see the notes after the results.", "values": {"unscreened_plasma_energy_of_free_electrons_eV": 3.72, "least_unscreened_plasma_energy_over_polarisations_eV": 2.96, "polarisation_of_plasmon_and_onset": "along a", "lowest_plasmon_eV": 16.94, "interband_onset_eV": null, "reflectance_percent": {"450 nm": 46, "550 nm": 48, "633 nm": 46, "650 nm": 46}, "permittivity_at_633_nm": {"ε1": 8.8, "ε2": 17}, "interband_ε2": {"0.5 eV": 46, "0.75 eV": 26, "1 eV": 17, "1.25 eV": 15, "1.5 eV": 14, "2 eV": 17, "3 eV": 15, "5 eV": 12}, "colour_CIELAB": {"L*": 74, "a*": -1, "b*": 2, "C*": 2}, "sunlight_absorbed_by_an_opaque_piece_percent": 50, "daylight_through_a_10_nm_film_percent": 25, "width_of_hyperbolic_range_eV": 0.0, "absorption_of_a_small_sphere_in_water_um2_per_um3": {"400 to 700 nm": 12, "700 to 1350 nm": 6.9}, "mean_interband_ε2_from_800_to_2500_nm": 21}, "structure": {"cell": {"a": 4.08, "b": 21.432, "c": 4.088}, "sites": [["Y", "4i", 0, 0.1689, 0], ["Co", "4j", 0, 0.3913, 0.5], ["Ge", "4i", 0, 0.4423, 0], ["Ge", "4j", 0, 0.058, 0.5], ["Ge", "4j", 0, 0.2858, 0.5]], "relaxed_in": "r²SCAN", "starting_structure": "a calculated one from the Alexandria database"}, "ground_state": {"method": "r²SCAN", "program": "dft", "energy_above_hull_meV_per_atom": 0, "magnetic_order": "none"}, "notes_on_the_results": {"notes": ["The free electrons' plasma energy is 3.72 eV (4.1 along a, 3.0 along b and 4.0 along c). The plasmon is given for light polarised along a, where the crystal conducts best. That polarisation's ε₁ first rises through zero at 1.16 eV, but with an ε₂ of 16 that is too damped to count as a plasmon. The lowest zero that is sharp, or has little loss, is the plasmon at 16.94 eV.", "Up to 8 eV, the mean ε₂ of the transitions between bands has a local peak of 18 at 2.2 eV. For light polarised along a, the ε₂ of the transitions between bands is already over 1 at 0.3 eV, the lowest energy that is looked at, so no onset is given. A clear window, in which it stays under 1 just above the plasmon, is looked for only where the plasmon lies under 5 eV.", "At 633 nm, depending on the polarisation, it reflects 45% along a, 47% along b and 47% along c, a contrast of 2 points.", "The absorption of a small sphere of it in water has no strong, clear peak between 0.5 and 5 eV, but rises to 46 μm² per μm³ by 5 eV. The sphere's plasmon needs ε₁ near −3.5 and a small ε₂.", "From 3.92 eV to 4.78 eV, ε₁ is negative for one polarisation and positive for another, and that is the widest of several such stretches. But to count as hyperbolic it has to be larger in size than ε₂ in both, and no such range is 0.05 eV wide. Within that stretch it comes nearest at 4.24 eV, where ε is −2.4 + 16i along a, 1.8 + 15i along b and 2.2 + 14i along c.", "The remaining notes are on the crystal's structure and ground state.", "Learned potentials relaxed some other structures of this formula and put them higher, and DFT didn't calculate them, so one may still be lower."]}, "run_times": {"this_property": ["r²SCAN single point with independent-particle optics (10 atoms, 432 k-points, 145 bands, k·p interpolation between the k-points): 3.1 min on 4 vCPUs (AMD EPYC)."]}}